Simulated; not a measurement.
{"what": "The passage of one Au atom through monolayer 1T-HfS₂ with no defect.", "series": ["Metals through monolayer 1T-HfS₂ with no defect (the metal changes)", "Au through openings in monolayer 1T-HfS₂ (the opening changes)", "Au through sheets with no defect (the sheet changes)"], "method": "Plane-wave PAW DFT in our DFT code, with a smooth cutoff about 420 eV, Gaussian smearing of 0.01 eV, a dipole correction and a search for lower electronic states at each minimum and top. Structures, and every value that names no other method, are from r²SCAN+rVV10 on Γ alone, at its own lattice constant. The values of HSE06+rVV10, rev-vdW-DF2, RPBE are single points at those structures, and not their own minima or saddles. HSE06's rVV10 has our DFT code's own fitted damping. RPBE has no dispersion. Each value under energies includes the change that r²SCAN+rVV10 gave on a Γ-centred 3×3 k-mesh. The periodic cell is neutral, with one guest, and the sheet free-standing, with no substrate, metal film or field. Energies are static, with no zero-point or thermal terms, and with collinear spin and no spin–orbit coupling.", "search": "The learned potential PET-MAD-S 1.6 proposed the structures: it dropped the atom on up to ten spots of each face (or of one, where they're alike) and put it at 16 random places in the sheet, all within 2.4 Å of the cell's middle, and relaxed 9 ways through, of which 1 had its minima relaxed in DFT. The minima and tops given here were then relaxed in r²SCAN+rVV10, with every atom free and the cell fixed, the tops by a climbing elastic band. The atom was also dropped on any of the usual sites that those lacked in r²SCAN+rVV10 itself. The path is the lowest over all those hops, which may be joined through copies by symmetry. Hops that looked far lower than the highest weren't climbed. No path was tried on which the atom stays behind in place of one of the sheet's, so a lower route may exist.", "lab_check": "The barriers are unchecked, as we found no measured one for a metal's passage through a known opening. Against related measurements, mostly on supported sheets or bulk crystals, r²SCAN+rVV10 missed two of our marks. Taking a top under the free atom's energy plus 0.3 eV as passable, it gave 4 of 5 reported outcomes (3 of them inferred with DFT's help), but not the only one that was blocked, Au at bilayer silica. For K on graphene it gave a binding 46% (0.46 eV) stronger, and a height just over 7% lower, than those on graphite, against marks of 25% and 7%. It met our marks on 6 bond lengths in graphene's holes (1.2% off on average; 4 are EXAFS fits of N-doped carbon powders) and on adatoms' sites and magnetism (5 of 6 right, but not Co's site).", "known_errors": "The search can miss a lower path or minimum. A second one, with other random starts and twice the effort, moved 5 of 58 random cases' barriers by over 0.1 eV: one down by 0.4 eV (53%), and four up by 8 to 14%. Another learned potential led DFT to a barrier over 0.1 eV lower in 2 of 27 (by 4 to 5%), and to such a deeper minimum in 1 of 28 (by 7% of its binding). Cells about twice as large moved 10 barriers by 0.05 eV on average (1.5% of their mean, but 45% of the smallest), and their binding energies by up to 7%, though the cases that depend most on the k-mesh weren't among them. In 4 cases VASP, on the same structures, differed by up to 0.02 eV in the barrier (at most 8%) and up to 0.13 eV in the binding energy (29% of that one).", "definitions": "A minimum counts if the guest has pulled none of the sheet's atoms from its place, or else only where no other was found. A landing is the lowest such one that an atom dropped from that side relaxed into, which can lie within the sheet, or at which the proposed paths stopped at over 1.9 Å from the middle on that side, if the way from there has the same top. A barrier is the path's top over that landing, so it leaves out the energy to get away again afterwards. The binding energy is the free atom's and the empty sheet's, less that of the deepest minimum that counts, which needn't lie on the path. A height is over the sheet's middle plane, as that lies about the atom. The solid metal is fcc Au.", "doubts": ["Some of these results are doubtful; see the notes after them."], "empty_sheet": {"cell": "Hf16S32", "unstrained_lattice_constant_A": 3.633, "faces_are_alike": true, "widest_straight_channel_radius_to_the_nuclei_A": 1.21, "cell_moment_muB": {"r²SCAN+rVV10": 0.0, "HSE06+rVV10": 0.0, "rev-vdW-DF2": 0.0, "RPBE": 0.0}, "highest_filled_and_lowest_empty_level_from_the_upper_vacuum_eV": {"r²SCAN+rVV10": [-6.69, -5.09], "HSE06+rVV10": [-7.04, -4.94]}}, "free_atom_moment_muB": {"r²SCAN+rVV10": 1.0, "HSE06+rVV10": 1.0, "rev-vdW-DF2": 1.0, "RPBE": 1.0}, "energies": {"barrier_from_above_eV": {"r²SCAN+rVV10": 2.51, "HSE06+rVV10": 2.53, "rev-vdW-DF2": 2.34, "RPBE": 2.5}, "binding_energy_eV": {"r²SCAN+rVV10": 1.24, "HSE06+rVV10": 1.01, "rev-vdW-DF2": 1.18, "RPBE": 0.33}, "top_over_the_free_atom_eV": {"r²SCAN+rVV10": 1.27, "HSE06+rVV10": 1.52, "rev-vdW-DF2": 1.15, "RPBE": 2.17}, "deepest_minimum_over_the_solid_metal_eV": {"r²SCAN+rVV10": 2.58}, "top_over_the_solid_metal_eV": {"r²SCAN+rVV10": 5.09}}, "agreement": {"barrier_from_above": "The 4 functionals span 0.19 eV (8% of r²SCAN+rVV10's value), and agree on the sign.", "binding_energy": "The 4 functionals span 0.91 eV (73% of r²SCAN+rVV10's value), and agree on the sign.", "top_over_the_free_atom": "The 4 functionals span 1.02 eV (80% of r²SCAN+rVV10's value), and agree on the sign."}, "rates": {"about": "log₁₀ of the passages a second of an atom at the upper landing, by Arrhenius's law with an assumed, and not calculated, attempt frequency of 10¹³ per second. It leaves out getting away on the far side, and the atom's leaving by easier ways.", "at_100_C": {"r²SCAN+rVV10": -20.9, "HSE06+rVV10": -21.2, "rev-vdW-DF2": -18.6, "RPBE": -20.8, "spread_in_decades": 2.6}, "at_400_C": {"r²SCAN+rVV10": -5.8, "HSE06+rVV10": -5.9, "rev-vdW-DF2": -4.5, "RPBE": -5.7, "spread_in_decades": 1.4}}, "landing_from_above": {"height_A": 2.02, "nearest_neighbours_A": {"S": [2.25, 2.34], "Hf": [2.75, 3.15]}, "guest_hirshfeld_moment_muB": 0.01, "guest_bader_charge_e": 0.05, "sheet_bonds_opened": ["Hf–S from 2.54 to 3.93 Å"], "largest_move_of_a_sheet_atom_A": 0.98, "cell_moment_muB": {"r²SCAN+rVV10": 1.0, "HSE06+rVV10": 1.0, "rev-vdW-DF2": 1.0, "RPBE": 1.0}, "about_the_moments": "On the finer k-mesh r²SCAN+rVV10 gives the cell 0.78 μB, so these moments, and the splitting of any levels, come partly from the coarser one.", "highest_filled_and_lowest_empty_level_from_the_upper_vacuum_eV": {"r²SCAN+rVV10": [-5.05, -4.92], "HSE06+rVV10": [-5.07, -4.77]}}, "top_of_the_path": {"height_A": -0.04, "nearest_neighbours_A": {"S": [2.34, 2.38], "Hf": [2.59, 2.6, 2.96, 3.21]}, "guest_hirshfeld_moment_muB": 0.01, "guest_bader_charge_e": -0.14, "sheet_bonds_opened": ["Hf–S from 2.54 to 4.09 Å", "Hf–S from 2.54 to 4.37 Å"], "largest_move_of_a_sheet_atom_A": 1.1, "cell_moment_muB": {"r²SCAN+rVV10": 1.0, "HSE06+rVV10": 1.0, "rev-vdW-DF2": 1.0, "RPBE": 1.0}, "about_the_moments": "On the finer k-mesh r²SCAN+rVV10 gives the cell 0.78 μB, so these moments, and the splitting of any levels, come partly from the coarser one.", "highest_filled_and_lowest_empty_level_from_the_upper_vacuum_eV": {"r²SCAN+rVV10": [-5.18, -5.05], "HSE06+rVV10": [-5.23, -4.9]}, "energy_of_bending_the_sheet_alone_eV": 3.57}, "path": {"about": "From above to below, in r²SCAN+rVV10, without the finer mesh. Energies count from the landing from above, and the images' include the smearing's entropy.", "steps": [{"minimum_eV": 0.0, "height_A": 2.02, "nearest_neighbours_A": {"S": [2.25, 2.34], "Hf": [2.75, 3.15]}}, {"hop": "climbed", "top_eV": 2.37, "images_height_A": [2.02, 1.85, 1.51, 0.73, -0.04, -0.75, -1.44, -1.89, -2.02], "images_eV": [0.0, 0.28, 1.01, 1.9, 2.37, 1.85, 1.05, 0.15, 0.0], "images_cell_moment_muB": [1.0, 1.0, 1.0, 1.0, 1.0, 1.0, 1.0, 1.0, 1.0]}, {"minimum_eV": 0.0, "height_A": -2.02, "nearest_neighbours_A": {"S": [2.25, 2.34], "Hf": [2.75, 3.15]}}]}, "structures": {"about": "Cartesian positions in Å, from r²SCAN+rVV10, of the guest and of 24 of the sheet's atoms about its way.", "cell": [[14.533, 0.0, 0.0], [-7.267, 12.586, 0.0], [0.0, 0.0, 17.0]], "empty": ["Hf -0.91 1.57 0.00", "S 0.91 0.52 1.44", "S -0.91 -0.52 -1.44", "S -0.91 3.67 1.44", "S -2.72 2.62 -1.44", "Hf 0.91 -1.57 0.00", "S 2.73 -2.62 1.44", "S 0.91 -3.67 -1.44", "Hf 2.72 1.57 0.00", "S 4.54 0.53 1.44", "S 2.73 -0.52 -1.44", "Hf 0.91 4.72 0.00", "S 2.72 3.67 1.44", "S 0.91 2.62 -1.44", "Hf 4.54 -1.57 0.00", "S 4.54 2.62 -1.44", "S -4.54 -2.62 1.44", "Hf -4.54 1.57 0.00", "S -2.73 0.53 1.44", "S -4.54 -0.52 -1.44", "Hf -0.91 -4.72 0.00", "Hf -2.72 -1.57 0.00", "S -0.91 -2.62 1.44", "S -2.72 -3.67 -1.44"], "landing_from_above": ["Au -0.64 0.54 2.08", "Hf -1.13 1.74 -0.34", "S 1.60 0.26 2.07", "S -0.81 -0.55 -1.29", "S -1.00 3.64 1.31", "S -2.86 2.69 -1.68", "Hf 0.96 -1.54 0.34", "S 2.86 -2.73 1.51", "S 0.89 -3.56 -1.33", "Hf 2.80 1.57 0.17", "S 4.68 0.48 1.47", "S 2.64 -0.51 -1.27", "Hf 0.89 4.73 -0.01", "S 2.68 3.71 1.49", "S 0.96 2.54 -1.35", "Hf 4.57 -1.59 -0.03", "S 4.49 2.60 -1.40", "S -4.57 -2.62 1.41", "Hf -4.68 1.61 -0.12", "S -2.88 0.58 1.41", "S -4.50 -0.53 -1.48", "Hf -0.90 -4.72 0.04", "Hf -2.73 -1.61 -0.01", "S -0.99 -2.66 1.54", "S -2.71 -3.67 -1.43"], "top_of_the_path": ["Au -0.10 -0.14 -0.07", "Hf -1.32 2.02 -0.85", "S 1.18 0.31 1.89", "S -1.34 -0.28 -2.05", "S -1.01 3.54 1.10", "S -3.18 2.96 -1.93", "Hf 1.41 -2.02 0.87", "S 3.21 -2.96 2.01", "S 1.05 -3.57 -1.06", "Hf 2.68 1.45 0.19", "S 4.62 0.53 1.60", "S 2.71 -0.79 -0.99", "Hf 0.91 4.71 -0.13", "S 2.63 3.67 1.44", "S 1.04 2.58 -1.54", "Hf 4.74 -1.63 0.24", "S 4.46 2.54 -1.32", "S -4.45 -2.54 1.32", "Hf -4.72 1.63 -0.21", "S -2.70 0.77 0.98", "S -4.69 -0.51 -1.61", "Hf -0.90 -4.70 0.11", "Hf -2.75 -1.44 -0.28", "S -1.01 -2.55 1.48", "S -2.62 -3.68 -1.47"]}, "notes_on_the_results": {"doubts": ["The finer k-mesh moved r²SCAN+rVV10's binding energy from 1.49 to 1.24 eV, so it probably depends on the cell's size too. On that mesh the guest leaves a band partly filled, which at this coverage costs an energy that a lone atom wouldn't pay."]}, "run_times": ["relaxation with r²SCAN+rVV10 in our DFT code (3 atoms): 8 s on 8 vCPUs (AMD EPYC).", "starting structures, relaxed by the learned potential PET-MAD-S 1.6 (48 atoms): 26 s on 4 vCPUs (AMD EPYC).", "r²SCAN+rVV10 relaxations in our DFT code, with searches for lower electronic states, 7 runs (48 to 49 atoms): 41 to 125 s each on 16 vCPUs (AMD EPYC, Intel Xeon).", "a search for resting places and paths, by the learned potential PET-MAD-S 1.6 (49 atoms): 316 s on 8 vCPUs (AMD EPYC).", "r²SCAN+rVV10 climbing elastic band in our DFT code, with a search for lower electronic states at its top (49 atoms): 617 s on 16 vCPUs (AMD EPYC).", "single points in our DFT code, with searches for lower electronic states, by r²SCAN+rVV10, rev-vdW-DF2, RPBE, 4 runs (1 to 49 atoms): 47 to 621 s each on 16 vCPUs (AMD EPYC).", "HSE06+rVV10 single point in our DFT code, started from r²SCAN+rVV10's, with searches for lower electronic states, 4 runs (1 to 49 atoms): 10 to 44 s each on one H200.", "single points in our DFT code, with searches for lower electronic states, by r²SCAN+rVV10 (48 atoms): 44 s on 16 vCPUs (AMD EPYC).", "r²SCAN+rVV10 relaxation of the solid metal in our DFT code (1 atoms): 17 s on 8 vCPUs (AMD EPYC)."]}